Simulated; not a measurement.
{"formula": "TaW4Mo5", "space_group": "P4/mmm", "property": "plasma frequency and Fermi velocity", "method": {"name": "r²SCAN", "program": "The DFT code and BoltzTraP2 26.3.1", "known_error": "In our tests on 28 metals, its plasma frequencies missed the measured ones by 13% in the median and were mostly too high, most of all in the magnets Fe and FeSn, at 1.7 and 2.6 times the measured."}, "notes": ["BoltzTraP2 interpolated the bands from 5766 irreducible k-points. The sums over the Fermi surface are at 300 K, without spin–orbit coupling. The plasma frequency is Drude's, unscreened. All electrons are taken to have one mean free path λ, which isn't calculated. Correlations that make electrons heavier are left out."], "structure": {"cell": {"a": 3.169, "c": 15.877}, "sites": [["Ta", "1a", 0, 0, 0], ["W", "2g", 0, 0, 0.2013], ["W", "2g", 0, 0, 0.4005], ["Mo", "1d", 0.5, 0.5, 0.5], ["Mo", "2h", 0.5, 0.5, 0.1037], ["Mo", "2h", 0.5, 0.5, 0.3018]], "relaxed_in": "r²SCAN", "starting_structure": "a calculated one from the Alexandria database"}, "values": {"plasma_frequency_eV": 6.57, "rms_fermi_velocity_1e5_m_per_s": 7.62, "resistivity_times_mean_free_path_1e-16_ohm_m2": 9.13, "lowest_plasma_frequency_eV": 6.19, "highest_plasma_frequency_eV": 6.75, "resistivity_times_mean_free_path_along_best_axis_1e-16_ohm_m2": 8.78, "resistivity_times_mean_free_path_along_worst_axis_1e-16_ohm_m2": 9.93}, "ground_state": {"method": "r²SCAN", "program": "dft", "energy_above_hull_meV_per_atom": 4, "magnetic_order": "none"}, "notes_on_the_results": {"notes": ["The plasma frequency is 6.75 eV in the ab plane and 6.19 along c, with a root mean square of 6.57. On their own k-mesh, these sums have 0.45 states per eV and atom at the Fermi level.", "The resistivity times λ is 8.78 × 10⁻¹⁶ Ω m² in the ab plane and 9.93 along c, with a harmonic mean of 9.13."]}, "run_times": {"this_property": ["r²SCAN single point with band energies (10 atoms, 288 k-points, bands at 63 k-points): 17 s on 4 vCPUs (AMD EPYC).", "r²SCAN single point with band energies, 15 runs (10 atoms, 288 k-points): from 10 s (bands at 144 k-points) to 28 s (bands at 1,154 k-points) on 16 vCPUs (AMD EPYC), summing to 5.2 min.", "BoltzTraP2, band interpolation and Boltzmann transport, 5 runs (10 atoms, 10 bands): from 15 s (63 irreducible k-points) to 47 s (2,079 irreducible k-points) on 4 vCPUs (Intel Xeon), summing to 1.9 min.", "BoltzTraP2, band interpolation and Boltzmann transport (10 atoms, 10 bands, 5,766 irreducible k-points): 3.2 min on 32 vCPUs (AMD EPYC).", "Together these used 3.2 vCPU-hours."]}}